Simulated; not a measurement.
{"formula": "MoNiB", "space_group": "P2_1/m", "property": "optical response and colour of a metal", "method": {"name": "r²SCAN", "program": "dft", "known_error": "In our tests on 21 metals, its reflectance near 633 nm missed the measured one by 4 percentage points in the median, but by 19 to 28 in copper, TiN and AuAl₂, and in an earlier test by 38 in VN."}, "notes": ["The spectrum is that of independent particles, without local fields or spin–orbit coupling. The free electrons' damping isn't calculated, but taken as 0.1 eV. The transitions between bands are smeared by 0.1 eV, and their lifetimes, which would smooth peaks and dips, are left out.", "A reflectance is a flat surface's at normal incidence, and the colour is that of its mirror reflection in daylight. They and ε are means over polarisations. The film is free-standing and has that mean ε, and the sunlight is AM1.5G. The sphere is far smaller than the wavelength, and a value for a range is a mean over photon energy.", "The lowest plasmon is taken as the first energy at which ε₁ rises through zero with an ε₂ under 2, or under 5 if that zero is sharp. The strongest peak of energy loss can lie far higher. Over 8 eV ε₁ often grazes zero, so the plasmon can be many eV wide, and another zero could have counted. Its energy hasn't been tested against measurement."], "caution": "The crystal's structure or ground state is in some doubt; see the notes after the results.", "values": {"unscreened_plasma_energy_of_free_electrons_eV": 2.28, "least_unscreened_plasma_energy_over_polarisations_eV": 2.07, "polarisation_of_plasmon_and_onset": "in the direction in which the crystal conducts best", "lowest_plasmon_eV": 23.33, "interband_onset_eV": null, "reflectance_percent": {"450 nm": 55, "550 nm": 58, "633 nm": 58, "650 nm": 58}, "permittivity_at_633_nm": {"ε1": 6.0, "ε2": 32}, "interband_ε2": {"0.5 eV": 79, "0.75 eV": 52, "1 eV": 40, "1.25 eV": 35, "1.5 eV": 33, "2 eV": 31, "3 eV": 20, "5 eV": 13}, "colour_CIELAB": {"L*": 81, "a*": 0, "b*": 2, "C*": 2}, "sunlight_absorbed_by_an_opaque_piece_percent": 41, "daylight_through_a_10_nm_film_percent": 15, "width_of_hyperbolic_range_eV": 0.0, "absorption_of_a_small_sphere_in_water_um2_per_um3": {"400 to 700 nm": 10, "700 to 1350 nm": 3.6}, "mean_interband_ε2_from_800_to_2500_nm": 45}, "structure": {"cell": {"a": 5.749, "b": 3.242, "c": 9.882, "beta": 90.23}, "sites": [["Mo", "2e", 0.0286, 0.25, 0.2118], ["Mo", "2e", 0.5299, 0.25, 0.1155], ["Mo", "2e", 0.6442, 0.25, 0.4223], ["Ni", "2e", 0.0075, 0.25, 0.5867], ["Ni", "2e", 0.1484, 0.25, 0.962], ["Ni", "2e", 0.6346, 0.25, 0.7003], ["B", "2e", 0.2302, 0.25, 0.4141], ["B", "2e", 0.2681, 0.25, 0.7483], ["B", "2e", 0.7683, 0.25, 0.911]], "relaxed_in": "r²SCAN", "starting_structure": "a calculated one from the Alexandria database"}, "ground_state": {"method": "r²SCAN", "program": "dft", "energy_above_hull_meV_per_atom": 54, "magnetic_order": "none"}, "notes_on_the_results": {"notes": ["The free electrons' plasma energy is 2.28 eV (2.4 along b, 2.3 at 25° from a and 2.1 at 25° from c). The plasmon is given for light polarised in the direction in which the crystal conducts best. That polarisation's ε₁ first rises through zero at 0.50 eV, but with an ε₂ of 82 that is too damped to count as a plasmon. The lowest zero that is sharp, or has little loss, is the plasmon at 23.33 eV.", "For light polarised in the direction in which the crystal conducts best, the ε₂ of the transitions between bands is already over 1 at 0.3 eV, the lowest energy that is looked at, so no onset is given. A clear window, in which it stays under 1 just above the plasmon, is looked for only where the plasmon lies under 5 eV.", "At 633 nm, depending on the polarisation, the reflectance runs from 57 to 59%, a contrast of 3 points by the unrounded values.", "The absorption of a small sphere of it in water has no strong, clear peak between 0.5 and 5 eV, but rises to 40 μm² per μm³ by 5 eV. The sphere's plasmon needs ε₁ near −3.5 and a small ε₂.", "From 2.28 eV to 3.56 eV, ε₁ is negative for one polarisation and positive for another, and that is the widest of several such stretches. But to count as hyperbolic it has to be larger in size than ε₂ in both, and no such range is 0.05 eV wide. Within that stretch it comes nearest at 2.76 eV, where ε is −1.9 + 22i at 16° from c and 3.1 + 22i along b.", "The remaining notes are on the crystal's structure and ground state.", "Another structure of this formula, one built by analogy with a form of MoCoB, in space group Pnma, lies 39 meV per atom below the crystal."]}, "run_times": {"this_property": ["r²SCAN single point with independent-particle optics (18 atoms, 336 k-points, 84-point k-mesh for the optics, 229 bands, k·p interpolation between the k-points): 1.7 min on 16 vCPUs (Intel Xeon)."]}}